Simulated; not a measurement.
{"formula": "K2AgBi", "space_group": "Cmcm", "property": "relaxed structure and formation energy", "method": {"name": "r²SCAN+rVV10", "program": "our DFT code", "known_error": "On compounds with a large volume per atom in our tests, it missed measured formation enthalpies by 0.06 eV per atom and volumes by 1.7% on average. Its competing phases and elements may have used one too. Put on one zero, their energies agreed within 0.13 meV per atom in nine of ten, but about one magnetic run in fifty ended in another state."}, "notes": ["A learned potential took the relaxation's first steps, and DFT finished it. No distortion of lower symmetry was looked for, except any that an order of spins or orbitals brings, so the crystal may be unstable against one.", "The values with spin–orbit coupling rest on a further run, with no atom moved. All the others leave it out. In our tests on six compounds, our DFT code and VASP differed by 0.01 eV per atom on average in the coupling's effect on the formation energy.", "The hull is built from a list of measured and predicted phases of these elements, in the same method. Most of those were relaxed by a learned potential and then loosely by DFT, which in a few left the potential's cell as it was.", "In our tests the cohesive energies of 22 transition metals missed by 0.4 eV per atom on average, and a compound carries its elements' errors in proportion.", "Without spin–orbit coupling, which lowers free atoms of Tl, Pb, Bi and Po, the cohesive energy is too high.", "The formation energy is relative to bcc K, fcc Ag and rhombohedral Bi.", "Our list of phases has no other structure of this formula, so none was compared.", "The relaxed crystal is itself among the listed phases, one from the Materials Project.", "The gap in r²SCAN+rVV10 is typically 20 to 30% too narrow, by our tests.", "With spin–orbit coupling a gap in r²SCAN+rVV10 is usually too narrow, so it needn't be nearer the real one than the gap without."], "values": {"formation_energy_eV_per_atom": -0.398, "energy_above_hull_meV_per_atom": 0, "cohesive_energy_eV_per_atom": 2.29, "band_gap_eV": 1.21, "gap_is_direct": false, "least_direct_gap_eV": 1.44, "density_g_per_cm3": 4.72, "volume_Å3_per_atom": 34.74, "magnetic_order": "none", "formation_energy_with_spin_orbit_eV_per_atom": -0.386, "band_gap_with_spin_orbit_eV": 1.02, "least_direct_gap_with_spin_orbit_eV": 1.2, "dimensions_of_bonding": 3, "is_polar": false, "nearest_neighbours_Å": {"Ag–Bi": 2.78, "K–Bi": 3.59}, "neighbours": {"K": "4 Bi (1 at 3.59, 1 at 3.66 and 2 at 3.69 Å), 7 K at 3.65 to 4.50 Å and 4 Ag (2 at 3.79 and 2 at 3.99 Å)", "Ag": "2 Bi at 2.78 Å (180° apart), 2 Ag at 3.14 Å and 8 K (4 at 3.79 and 4 at 3.99 Å)", "Bi": "2 Ag at 2.78 Å (69° apart) and 8 K (2 at 3.59, 2 at 3.66 and 4 at 3.69 Å)"}, "lowest_mixture_of_other_formulas": [{"formula": "K5AgBi2", "space_group": "R-3m", "share_of_atoms": 0.5, "formation_energy_eV_per_atom": -0.451, "structure_is_from": "Alexandria"}, {"formula": "K3Ag3Bi2", "space_group": "R-3m", "share_of_atoms": 0.5, "formation_energy_eV_per_atom": -0.312, "structure_is_by_analogy": true}], "energy_above_that_mixture_meV_per_atom": -17}, "measured": ["Measured at an unlisted temperature, in space group C222_1: a = 8.380 Å, b = 10.560 Å and c = 6.330 Å (Zeitschrift für Naturforschung B 32, 745, 1977; COD 7209319). The relaxed volume is 0.8% smaller. The relaxed crystal is more symmetric than the measured one: its cell's shape differs by strains of up to 0.4%, and its atoms are displaced by up to 0.09 Å.", "Measured on K2AgBi (C2221): volume 35.01 Å³/atom (diffraction)."], "structure": {"cell": {"a": 10.543, "b": 8.387, "c": 6.286}, "sites": [["K", "8g", 0.1732, 0.3486, 0.25], ["Ag", "4a", 0, 0, 0], ["Bi", "4c", 0, 0.7271, 0.25]], "relaxed_in": "r²SCAN+rVV10", "before_relaxation": {"source": "a measured one from the Crystallography Open Database", "space_group": "C222_1", "cell": {"a": 8.38, "b": 10.56, "c": 6.33}, "sites": [["K", "8c", 0.149, 0.173, 0.487], ["Ag", "4b", 0, 0.496, 0.25], ["Bi", "4a", 0.2302, 0, 0]]}}, "notes_on_the_results": {"notes": ["The crystal's relaxation began in space group C222_1 with 8 atoms in the primitive cell, and ended within 0.03 Å of the higher symmetry of space group Cmcm.", "No moments survive from a start with parallel spins.", "The band gap is indirect, from the zone-boundary point k = (1, 0, 0) to Γ. The least direct gap lies at Γ. Here k is in the reciprocal axes of the conventional cell."]}, "run_times": {"relaxation_and_ground_state": ["Our DFT code, r²SCAN+rVV10 single point, 3 runs (8 atoms): from 7 s (24 k-points) to 20 s (36 k-points, spin-polarised) on 4 vCPUs (AMD EPYC), summing to 40 s.", "Our DFT code, r²SCAN+rVV10 relaxation (8 atoms, 36 k-points, 7 steps): 20 s on 4 vCPUs (AMD EPYC).", "Our DFT code, r²SCAN+rVV10 single point with band energies, 2 runs (8 atoms, 36 k-points): 10 s (bands at 8 k-points) and 18 s (bands at 55 k-points) on 4 vCPUs (AMD EPYC).", "Our DFT code, r²SCAN+rVV10+SOC single point with band energies, 2 runs (8 atoms, 24 k-points): 15 s (bands at 9 k-points) and 20 s (with a search for the band edges over many further k-points) on 16 vCPUs (AMD EPYC).", "Together these used 15 vCPU-minutes."]}}